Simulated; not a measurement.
{"material": "amorphous SiO₂/largely crystalline HfO₂ with an oxide layer of 50% Dy and 50% Ga", "family": "dipole layers between amorphous silica and largely crystalline hafnia", "design": {"dopant": "Ga", "codopant": "Dy", "share": 50}, "added_cations_1e14_per_cm2": {"Dy": 3.63, "Ga": 3.63}, "method": "Learned potentials made this structure. NEP89 quenched the two films, and PET-MAD relaxed them, and then, with every mass set to 25 u, melted the middle of the stack at 5000 K, held it at 3200 K for 4.5 ps, cooled it to 1400 K in 9 ps and then to 100 K, and relaxed it. r²SCAN in our DFT code at 500 eV (PAW, Γ point, dipole correction) then relaxed it for up to 12 steps, towards 0.12 eV/Å. Atoms tagged 0 stayed where the potentials put them, and those tagged 2 moved as one body. The undoped stacks' and crystalline oxides' values were calculated beforehand in our DFT code, with the same PAW files. A threshold shift is the vacuum step of a blank, which is the same stack with a layer of HfO₂, less this stack's. The learned potential is poor for open 4f shells, so it melted Y in place of Dy, and only the DFT relaxation tells the two apart. There Dy is trivalent, with its 4f electrons held in the core, so their levels are left out of the gap.", "check_against_measurements": "This method missed its check: for six elements, differences between mean shifts were 0.32 V off, where 0.25 was allowed and predicting no change gives 0.44. That supports a large change's direction, and not its size. The other quantities are unchecked. Measured with Dy alone, in other stacks: about −0.25 V from a 1 nm cap, of which an unknown share reached the interface (Van Elshocht et al., Journal of Vacuum Science and Technology B 27, 209, 2009). No measured shift was compared for Ga.", "limits": "There is no silicon channel, gate metal or fixed charge, and the layer was put at the interface by hand. The potentials have no explicit long-range electrostatics. PET-MAD's energies favour large dipoles more than r²SCAN's do, so it probably exaggerates differences between layers. The slab's free faces can set its gap. The melt's height is fixed by an assumed volume for each oxide, which the added thickness mostly repeats.", "note": "This is one small glass. Its step scatters from glass to glass by 0.6 to 1.2 V, depending on the layer, so only the mean of many is a prediction. A state's shares are as our DFT code divides it among the atoms, and another division would give other shares.", "caution": "Some of these results are doubtful; see the notes after them.", "zero_of_the_shifts": "The blank only adds HfO₂ to HfO₂, which should shift nothing, yet its vacuum step lies 0.26 ± 0.05 V from that of the stack with no layer, for an unknown cause. So the zero of these shifts is unsure by about that much, and those from the blank were mostly more negative than the measured ones. This layer's mean shift is negative from the blank and positive from the stack with no layer, so the calculation doesn't show which way it moves a threshold.", "threshold_shift_of_all_cells_V": {"mean": -0.204, "standard_error": 0.069, "cells": 127, "mean_from_the_stack_with_no_layer": 0.061}, "r2SCAN": {"vacuum_step_hafnia_less_silica_eV": -0.995, "slab_gap_eV": 4.035, "highest_filled_state_shares": {"Si": 0.01, "O": 0.93, "Hf": 0.0, "Dy": 0.02, "Ga": 0.03}, "lowest_empty_state_shares": {"Si": 0.0, "O": 0.39, "Hf": 0.61, "Dy": 0.0, "Ga": 0.0}, "threshold_shift_V": -0.513, "largest_force_left_eV_per_angstrom": 0.058, "dopants": {"Dy": {"effective_coordination_number": 5.85, "oxygen_bond_angstrom": 2.285, "share_of_its_oxygens_on_Si": 0.33, "share_of_its_oxygens_on_Hf": 0.76}, "Ga": {"effective_coordination_number": 4.3, "oxygen_bond_angstrom": 1.867, "share_of_its_oxygens_on_Si": 0.13, "share_of_its_oxygens_on_Hf": 0.8}}, "Si_O_Si_bridges": 43, "oxygens_on_one_Si": 10, "O_O_bonds": 0}, "structure_from_the_learned_potentials": {"cell_angstrom": [10.5, 10.5, 29.0], "elements": "Si O O O O O O Si O Si O O Si O Si Si O O O O O O O Si O Si Si Si O Si O O Si O Si O O O Si Si O O O O O O Si Si O O O O O O Si Si O O O O O Si Si O O O O Si O Si O Si O Hf Hf O Hf Hf Hf O O Hf Hf O O Hf Hf O Hf O O O O O O O Hf O Hf Hf O O O Hf O O O O O O Hf O O Hf O O O Hf O O O Hf O O O Hf O Hf O O O O O O O Hf Hf O Hf Hf O O O O O Dy O Dy O Ga O Ga Ga O O O Dy O Ga O O O Dy O", "tags": "00010101010100010110011010101001110000010110100111100011001011001011111012222121222122121121212221111221221122111111122222211221112121211221211111111111111111111111", "positions_angstrom": [[4.192, 7.309, 6.319], [10.113, 2.678, 6.995], [5.676, 0.878, 5.197], [4.576, 4.181, 11.704], [7.445, 2.252, 6.702], [4.125, 8.751, 13.084], [2.158, 2.069, 6.473], [4.789, 9.251, 11.701], [2.629, 6.923, 6.091], [0.113, 0.33, 11.944], [1.363, 6.406, 8.419], [2.344, 5.12, 10.551], [7.486, 5.762, 8.653], [6.693, 7.176, 8.54], [5.198, 10.013, 6.016], [8.316, 0.324, 9.803], [8.448, 8.192, 6.452], [7.836, 5.384, 10.196], [1.233, 7.205, 13.652], [10.499, 6.681, 6.052], [5.989, 3.708, 5.329], [2.999, 2.234, 11.199], [3.617, 6.436, 12.362], [3.377, 1.341, 7.269], [6.224, 1.15, 15.177], [1.363, 6.176, 6.792], [9.007, 2.514, 12.951], [5.959, 2.256, 6.079], [3.907, 10.356, 10.937], [1.162, 3.162, 7.155], [6.44, 9.789, 7.037], [9.842, 5.948, 12.096], [1.321, 4.91, 9.351], [9.338, 0.009, 10.99], [8.837, 1.728, 7.299], [5.156, 6.067, 5.959], [8.263, 9.516, 8.855], [6.666, 4.734, 7.699], [5.213, 7.354, 9.157], [9.178, 4.933, 11.008], [4.788, 8.552, 5.413], [5.395, 1.878, 12.365], [4.704, 5.973, 9.847], [4.737, 2.256, 7.179], [6.882, 0.735, 10.452], [1.644, 3.34, 8.71], [6.424, 5.077, 6.105], [6.594, 0.893, 12.023], [7.888, 1.34, 12.853], [0.158, 9.808, 13.17], [8.697, 3.65, 11.859], [8.926, 6.031, 7.97], [8.643, 1.626, 8.907], [3.774, 10.405, 6.685], [4.066, 2.779, 12.276], [7.817, 7.142, 14.994], [4.245, 7.67, 7.916], [7.83, 5.786, 5.604], [5.273, 8.338, 10.456], [1.404, 4.589, 6.468], [5.956, 7.021, 17.85], [10.419, 6.307, 13.563], [8.938, 6.659, 6.459], [8.978, 0.225, 6.687], [8.767, 3.056, 14.468], [2.813, 1.052, 8.766], [10.333, 4.67, 9.926], [2.763, 0.858, 10.384], [1.348, 0.282, 10.9], [3.823, 5.477, 11.116], [7.963, 8.573, 15.78], [8.029, 9.513, 7.245], [2.448, 7.199, 18.016], [9.524, 1.54, 23.377], [4.276, 9.373, 22.276], [0.777, 7.934, 23.8], [6.025, 1.538, 23.377], [9.392, 0.388, 19.678], [9.524, 6.789, 23.376], [4.285, 9.556, 20.13], [2.526, 8.256, 21.983], [7.774, 9.376, 22.279], [2.525, 6.786, 23.373], [4.27, 7.89, 15.968], [0.772, 5.493, 23.742], [0.775, 4.122, 22.274], [9.604, 5.961, 19.657], [7.77, 5.496, 23.749], [4.192, 8.286, 18.125], [0.813, 9.94, 20.036], [7.776, 2.688, 23.803], [9.211, 7.321, 14.119], [6.025, 3.008, 21.987], [7.984, 2.953, 16.912], [7.776, 7.937, 23.803], [4.274, 7.934, 23.802], [7.773, 4.126, 22.277], [7.921, 5.777, 15.864], [9.935, 9.331, 14.978], [6.028, 0.214, 19.644], [6.343, 7.109, 14.392], [2.525, 3.006, 21.982], [4.273, 2.685, 23.801], [3.152, 7.272, 14.08], [7.77, 0.246, 23.751], [9.513, 0.287, 21.792], [4.199, 4.378, 20.158], [7.545, 1.463, 19.289], [0.777, 2.684, 23.801], [2.52, 0.282, 21.791], [2.469, 5.901, 19.637], [7.75, 6.801, 19.761], [5.867, 9.66, 17.94], [2.69, 0.395, 19.669], [0.784, 8.738, 16.18], [9.219, 0.518, 15.49], [7.762, 9.572, 20.138], [0.775, 9.372, 22.275], [9.524, 8.26, 21.988], [6.02, 0.285, 21.791], [0.772, 0.243, 23.744], [4.275, 4.123, 22.274], [2.522, 5.532, 21.79], [9.726, 7.189, 18.003], [3.955, 2.9, 16.418], [6.025, 6.786, 23.376], [6.019, 5.535, 21.79], [6.011, 5.707, 19.591], [9.946, 2.205, 19.118], [4.298, 6.906, 19.723], [4.275, 0.243, 23.747], [9.574, 9.778, 18.102], [6.026, 8.259, 21.988], [2.648, 9.722, 18.101], [9.512, 5.536, 21.79], [4.016, 3.244, 18.449], [0.808, 8.493, 18.196], [9.524, 3.01, 21.988], [2.525, 1.537, 23.374], [9.358, 4.271, 16.127], [4.274, 5.492, 23.746], [0.812, 7.096, 19.953], [7.669, 4.266, 20.105], [0.788, 4.485, 20.089], [0.128, 5.065, 14.595], [5.436, 5.805, 16.146], [3.496, 2.803, 13.806], [5.541, 9.431, 14.932], [3.794, 0.048, 15.109], [0.816, 3.345, 18.531], [2.193, 2.133, 18.865], [4.421, 1.687, 15.135], [7.882, 1.676, 15.596], [0.544, 3.284, 16.62], [10.436, 1.843, 12.596], [3.521, 5.568, 15.042], [7.83, 8.326, 18.144], [9.465, 4.602, 18.15], [8.274, 3.101, 18.798], [4.557, 1.545, 19.387], [6.132, 9.895, 12.485], [2.468, 4.558, 18.026], [2.25, 3.925, 15.448], [5.636, 4.456, 17.991]]}, "structure_after_r2SCAN": {"cell_angstrom": [10.5, 10.5, 29.0], "elements": "Si O O O O O O Si O Si O O Si O Si Si O O O O O O O Si O Si Si Si O Si O O Si O Si O O O Si Si O O O O O O Si Si O O O O O O Si Si O O O O O Si Si O O O O Si O Si O Si O Hf Hf O Hf Hf Hf O O Hf Hf O O Hf Hf O Hf O O O O O O O Hf O Hf Hf O O O Hf O O O O O O Hf O O Hf O O O Hf O O O Hf O O O Hf O Hf O O O O O O O Hf Hf O Hf Hf O O O O O Dy O Dy O Ga O Ga Ga O O O Dy O Ga O O O Dy O", "tags": "00010101010100010110011010101001110000010110100111100011001011001011111012222121222122121121212221111221221122111111122222211221112121211221211111111111111111111111", "positions_angstrom": [[4.192, 7.309, 6.319], [10.113, 2.678, 6.995], [5.676, 0.878, 5.197], [4.527, 4.314, 11.82], [7.445, 2.252, 6.702], [4.002, 8.9, 13.045], [2.158, 2.069, 6.473], [4.753, 9.275, 11.671], [2.629, 6.923, 6.091], [0.13, 0.37, 11.923], [1.363, 6.406, 8.419], [2.326, 5.107, 10.55], [7.486, 5.762, 8.653], [6.693, 7.176, 8.54], [5.198, 10.013, 6.016], [8.317, 0.325, 9.796], [8.448, 8.192, 6.452], [7.777, 5.352, 10.175], [1.11, 7.261, 13.399], [10.499, 6.681, 6.052], [5.989, 3.708, 5.329], [3.066, 2.329, 11.069], [3.561, 6.654, 12.19], [3.377, 1.341, 7.269], [6.081, 1.196, 15.005], [1.363, 6.176, 6.792], [8.968, 2.5, 12.854], [5.959, 2.256, 6.079], [3.96, 10.418, 10.873], [1.162, 3.162, 7.155], [6.44, 9.789, 7.037], [9.691, 5.913, 12.025], [1.313, 4.908, 9.342], [9.383, 0.04, 10.942], [8.837, 1.728, 7.299], [5.156, 6.067, 5.959], [8.263, 9.516, 8.855], [6.666, 4.734, 7.699], [5.213, 7.354, 9.157], [9.13, 4.878, 10.931], [4.788, 8.552, 5.413], [5.418, 1.976, 12.276], [4.696, 5.958, 9.808], [4.737, 2.256, 7.179], [6.878, 0.713, 10.428], [1.644, 3.34, 8.71], [6.424, 5.077, 6.105], [6.558, 0.907, 11.989], [7.883, 1.291, 12.804], [0.118, 9.842, 13.136], [8.662, 3.533, 11.67], [8.926, 6.031, 7.97], [8.643, 1.626, 8.907], [3.774, 10.405, 6.685], [4.059, 2.841, 12.223], [7.647, 7.246, 14.774], [4.245, 7.67, 7.916], [7.83, 5.786, 5.604], [5.261, 8.344, 10.448], [1.404, 4.589, 6.468], [5.754, 7.088, 17.619], [10.28, 6.404, 13.436], [8.938, 6.659, 6.459], [8.978, 0.225, 6.687], [8.637, 3.153, 14.296], [2.813, 1.052, 8.766], [10.312, 4.67, 9.872], [2.793, 0.906, 10.37], [1.402, 0.333, 10.937], [3.79, 5.548, 11.092], [7.769, 8.674, 15.579], [8.029, 9.513, 7.245], [2.219, 7.257, 17.781], [9.292, 1.638, 23.121], [4.044, 9.471, 22.02], [0.545, 8.032, 23.545], [5.793, 1.636, 23.122], [9.162, 0.464, 19.417], [9.292, 6.887, 23.12], [4.07, 9.636, 19.877], [2.294, 8.355, 21.728], [7.542, 9.474, 22.024], [2.293, 6.884, 23.117], [4.073, 7.9, 15.785], [0.54, 5.592, 23.487], [0.543, 4.221, 22.019], [9.382, 6.044, 19.426], [7.538, 5.594, 23.494], [3.958, 8.346, 17.889], [0.577, 10.023, 19.793], [7.544, 2.786, 23.547], [9.065, 7.438, 13.937], [5.793, 3.107, 21.732], [7.736, 3.087, 16.675], [7.544, 8.036, 23.548], [4.042, 8.033, 23.546], [7.541, 4.224, 22.022], [7.738, 5.884, 15.647], [9.754, 9.429, 14.876], [5.8, 0.281, 19.373], [6.17, 7.218, 14.183], [2.293, 3.104, 21.727], [4.041, 2.783, 23.546], [2.994, 7.378, 13.944], [7.538, 0.345, 23.496], [9.281, 0.385, 21.536], [3.968, 4.476, 19.918], [7.307, 1.534, 19.006], [0.545, 2.783, 23.545], [2.288, 0.38, 21.535], [2.254, 5.967, 19.382], [7.532, 6.888, 19.543], [5.643, 9.728, 17.653], [2.471, 0.472, 19.421], [0.62, 8.743, 15.985], [9.108, 0.654, 15.365], [7.533, 9.656, 19.872], [0.543, 9.471, 22.019], [9.292, 8.359, 21.732], [5.788, 0.384, 21.536], [0.54, 0.342, 23.489], [4.043, 4.222, 22.019], [2.289, 5.63, 21.534], [9.501, 7.258, 17.776], [3.838, 3.016, 16.233], [5.793, 6.884, 23.121], [5.787, 5.633, 21.534], [5.798, 5.8, 19.353], [9.703, 2.284, 18.876], [4.075, 6.99, 19.48], [4.043, 0.342, 23.492], [9.359, 9.845, 17.845], [5.794, 8.358, 21.732], [2.414, 9.779, 17.883], [9.28, 5.634, 21.535], [3.818, 3.328, 18.243], [0.588, 8.558, 18.007], [9.292, 3.109, 21.732], [2.293, 1.635, 23.119], [9.18, 4.38, 15.934], [4.042, 5.591, 23.49], [0.596, 7.173, 19.725], [7.436, 4.345, 19.865], [0.576, 4.558, 19.825], [-0.006, 5.207, 14.51], [5.276, 5.841, 15.917], [3.376, 2.756, 13.693], [5.406, 9.483, 14.886], [3.639, 0.071, 15.172], [0.594, 3.395, 18.297], [1.982, 2.215, 18.637], [4.272, 1.699, 15.052], [7.726, 1.76, 15.419], [0.34, 3.345, 16.412], [10.434, 1.878, 12.579], [3.361, 5.615, 14.788], [7.606, 8.388, 17.926], [9.226, 4.684, 17.938], [8.024, 3.188, 18.548], [4.329, 1.61, 19.141], [6.081, 9.924, 12.472], [2.282, 4.627, 17.754], [2.101, 3.983, 15.292], [5.446, 4.534, 17.781]]}, "notes_on_the_results": {"known_limit": "Where our DFT code holds a lanthanide's 4f shell in the core, it uses pslibrary's PAW files with an added f projector. That projector was set by agreement with VASP, so a repeat in VASP isn't wholly independent. "}, "run_times": ["melt and quench of 2 cells with the learned potential PET-MAD, 64 runs (164 atoms): 2,379 to 7,115 s each on 4 vCPUs (AMD EPYC, Intel Xeon).", "r²SCAN relaxation in our DFT code, 128 runs (164 atoms): 133 to 1,207 s each on 16 vCPUs (AMD EPYC, Intel Xeon).", "HSE06 single point in our DFT code, 4 runs (164 atoms): 446 to 975 s each on 16 vCPUs (AMD EPYC, Intel Xeon)."]}